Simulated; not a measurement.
{"formula": "Cu2Ag2Zn3", "space_group": "C2/m", "property": "plasma frequency and Fermi velocity", "method": {"name": "r²SCAN", "program": "The DFT code and BoltzTraP2 26.3.1", "known_error": "In our tests on 28 metals, its plasma frequencies missed the measured ones by 13% in the median and were mostly too high, most of all in the magnets Fe and FeSn, at 1.7 and 2.6 times the measured."}, "notes": ["BoltzTraP2 interpolated the bands from 1614 irreducible k-points. The sums over the Fermi surface are at 300 K, without spin–orbit coupling. The plasma frequency is Drude's, unscreened. All electrons are taken to have one mean free path λ, which isn't calculated. Correlations that make electrons heavier are left out."], "structure": {"cell": {"a": 8.461, "b": 3.907, "c": 6.03, "beta": 97.91}, "sites": [["Cu", "4i", 0.1322, 0, 0.4241], ["Ag", "4i", 0.2923, 0, 0.8469], ["Zn", "2a", 0, 0, 0], ["Zn", "4i", 0.4184, 0, 0.3077]], "relaxed_in": "r²SCAN", "starting_structure": "a calculated one from the Alexandria database"}, "values": {"plasma_frequency_eV": 8.31, "rms_fermi_velocity_1e5_m_per_s": 11.9, "resistivity_times_mean_free_path_1e-16_ohm_m2": 8.9, "lowest_plasma_frequency_eV": 7.55, "highest_plasma_frequency_eV": 8.88, "resistivity_times_mean_free_path_along_best_axis_1e-16_ohm_m2": 7.98, "resistivity_times_mean_free_path_along_worst_axis_1e-16_ohm_m2": 10.2}, "ground_state": {"method": "r²SCAN", "program": "dft", "energy_above_hull_meV_per_atom": 66, "magnetic_order": "none"}, "notes_on_the_results": {"notes": ["The plasma frequency is 8.88 eV at 2° from a, 8.43 along b and 7.55 at 2° from the normal to the ab plane, with a root mean square of 8.31. On their own k-mesh, these sums have 0.27 states per eV and atom at the Fermi level.", "The resistivity times λ is 7.98 × 10⁻¹⁶ Ω m² at 6° from a, 8.80 along b and 10.2 at 6° from the normal to the ab plane, with a harmonic mean of 8.90."]}, "run_times": {"this_property": ["r²SCAN single point with band energies, 6 runs (7 atoms, 480 k-points): from 6 s (bands at 320 k-points) to 28 s (bands at 807 k-points) on 16 vCPUs, summing to 84 s.", "BoltzTraP2, band interpolation and Boltzmann transport, 3 runs (7 atoms, 5 bands): from 10 s (216 irreducible k-points) to 20 s (1,614 irreducible k-points) on 4 vCPUs, summing to 40 s.", "Together these used 25 vCPU-minutes."]}}